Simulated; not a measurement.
{"fragment": "CH3CCCCH3", "formula": "C5H6", "face": "RhAl(110)", "about": "Part of a network of reactions for the thermal atomic layer deposition of RhAl on itself. The slab was cut from the crystal at rev-vdW-DF2's lattice (a = 2.990 Å), and is 6.4 Å thick, with its lowest 50% of atoms held and Al and Rh outermost. In rev-vdW-DF2 it had the lowest surface energy of 8 endings of 5 low-index faces that aren't polar, each in its smallest cell, at chemical potentials midway between those of the film's equilibria with its two neighbouring solids. In rev-vdW-DF2's tests of this slab with Cl, CO and an adatom, a finer k-mesh than the energies' moved an energy of adsorption by up to 0.04 eV (2.3%), a wider cell (where the site was the same) by 0.009 eV (0.5%), and more held layers by 0.06 eV (3.7%), where the percentages are of those energies' mean size.", "method": "Plane-wave PAW DFT. rev-vdW-DF2 made the structures and vibrations, from starts that learned potentials proposed, and r²SCAN+rVV10, optB88-vdW and RPBE are single points on those structures. optB88-vdW is close kin to rev-vdW-DF2, so their agreement shows little, and RPBE has no dispersion, so it binds large fragments too weakly. A star marks what is adsorbed. Each fragment is alone in its cell on a clean face, where a film that grows is crowded and rough. Energies are electronic, with no zero-point energy unless they say so. The slab is Al32Rh32, with its lowest 32 atoms held, in a cell of 1.01 nm² by 22.5 Å, with a dipole correction. Its k-mesh is 2×2 shifted for structures and 3×3 for energies, which are extrapolated from a Gaussian smearing of 0.2 eV. Each energy had a search for lower electronic states. rev-vdW-DF2's also tested for a magnet, and the other methods have spin only where it found one. Free molecules and solids were relaxed in rev-vdW-DF2 too, in cells and meshes of their own, and each method has one cutoff for them and the slab. Atoms count as bonded within 1.22 times the sum of their covalent radii plus 0.1 Å, and hollows of different stacking aren't told apart. Wavenumbers are with the slab held still, so by the reduced mass the stretch of a bond to one of its atoms is too low, by up to about half where that atom is much the lighter.", "search": "The learned potential PET-MAD relaxed 112 starts, which were made by docking it at random sites. It then tried 96 changes to the lowest. Another learned potential relaxed 144 more starts. DFT relaxed 5 of the proposed structures.", "known_errors": ["Against 9 binding energies of H, O and small molecules on Ru, Rh and Ir, derived from measurements, the mean absolute error was 0.33 eV (29% of the mean size) in rev-vdW-DF2, 0.49 (43%) in r²SCAN+rVV10, 0.33 (29%) in optB88-vdW and 0.29 (25%) in RPBE. In rev-vdW-DF2, all of them were too strong. RPBE's error is mostly that of NH₃ and two alkanes, which it binds too weakly or not at all. In rev-vdW-DF2, 7 differences between them of over 0.2 eV (0.61 on average) were 25% off, and 100% had the right sign. So rev-vdW-DF2 missed our pass mark (0.2 eV and 25%, with differences under 50% off and 85% right in sign). Trends between faces are barely tested. No measured case had a halogen, a precursor or a large ligand, or was on Mo or a compound.", "A random 75 early fragments were searched again, about three times as hard and from another seed. In rev-vdW-DF2 that found a state over 0.1 eV lower (3% of a mean formation energy) in 6 of them, by at most 0.8 eV. The larger ones among them had had about 50 to 65 starts on PET-MAD, where later ones have 112."], "formation_energy_eV": {"reaction": "5 CH4(g) → CH3CCCCH3* + 7 H2(g)", "rev-vdW-DF2": 5.38, "r²SCAN+rVV10": 5.97, "optB88-vdW": 5.37, "RPBE": 6.97, "range": "1.60 eV, 27% of their mean size (0.60 eV without RPBE)", "signs": "agree"}, "in_rev-vdW-DF2": {"bonded": "C to 1 Al and 1 Rh (×3)", "bonds_to_the_slab_Å": {"C5–Al(s)": [2.05], "C5–Rh(s)": [2.28], "C6–Rh(s)": [2.13], "C6–Al(s)": [2.3], "C7–Rh(s)": [2.15], "C7–Al(s)": [2.23]}, "own_bonds_Å": {"C1–C5": 1.52, "C5–C6": 1.38, "C6–C7": 1.35, "C7–C8": 1.51}, "bader_charge_e": -1.2, "bader_charges_e": {"C1": 0.04, "C5": -0.55, "C6": -0.49, "C7": -0.31, "C8": 0.04}, "work_function_eV": {"clean": 5.05, "with_it": 4.45}, "d_band_centre_of_the_bonded_atoms_when_clean_eV": -1.61, "largest_move_of_a_slab_atom_Å": 0.22, "wavenumbers_cm-1": "100 114 130 140 169 177 231 295 313 343 387 513 563 787 953 978 991 1029 1037 1185 1339 1344 1411 1414 1417 1422 1651 2909 2913 2967 2976 2986 2989", "poses_and_their_eV_above_it_on_the_structures_mesh": [["C to 1 Al and 1 Rh (×3)", 0.0], ["C to 1 Al and 1 Rh (×2); C to 2 Rh", 0.16], ["C to 2 Rh; C to 2 Al and 1 Rh (×2)", 0.18], ["C to 1 Al and 1 Rh; C to 1 Rh (×2)", 0.41]], "structure_Å": "C1 0.00 0.00 2.85; H2 -0.73 -0.79 2.59; H3 0.58 -0.35 3.72; H4 -0.55 0.91 3.14; C5 0.96 0.26 1.70; C6 1.62 1.46 1.57; C7 2.43 2.54 1.66; C8 3.27 2.86 2.87; H9 3.32 2.00 3.57; H10 2.82 3.72 3.40; H11 4.30 3.15 2.60; Al(s) 1.47 -1.05 0.21; Rh(s) 0.35 1.47 -0.14; Al(s) 3.24 1.37 -0.06; Rh(s) 2.16 3.79 -0.06"}, "run_times": ["a search for a fragment's poses with the learned potential PET-MAD (75 atoms): 344 s on 16 vCPUs (AMD EPYC).", "relaxations with a learned potential, and not DFT (75 atoms): 24 s on one shared H100.", "rev-vdW-DF2 relaxation of a slab, 6 runs (64 to 75 atoms): 21 to 201 s each on 16 vCPUs (AMD EPYC, Intel Xeon).", "rev-vdW-DF2 single point on a slab, with a search for lower electronic states, 3 runs (64 to 75 atoms): 12 to 190 s each on 16 vCPUs (AMD EPYC).", "r²SCAN+rVV10 single point on a slab, with a search for lower electronic states, 2 runs (64 to 75 atoms): 55 to 89 s each on 16 vCPUs (AMD EPYC).", "optB88-vdW single point on a slab, with a search for lower electronic states, 2 runs (64 to 75 atoms): 19 to 38 s each on 16 vCPUs (AMD EPYC).", "RPBE single point on a slab, with a search for lower electronic states, 2 runs (64 to 75 atoms): 16 to 25 s each on 16 vCPUs (AMD EPYC).", "rev-vdW-DF2 force constants of an adsorbate by finite differences in the DFT code, 2 runs (75 atoms): 246 to 932 s each on 16 vCPUs (AMD EPYC, Intel Xeon)."]}